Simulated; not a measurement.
{"material": "Rh(111) on W-ended W₂B(001) (CuAl₂ structure)", "family": "metal films on ceramics with which they would react", "design": {"metal": "Rh(111)", "substrate": "W2B(001):W"}, "interface": "Rh(111) on W-ended W₂B(001) (CuAl₂ structure)", "metal_structure": "fcc", "model": "A clean film on a clean face, at 0 K. It is strained to a common cell with at least six of its atoms to a layer, and never to a smaller one or a multiple of that, even where the two lattices match, so it usually meets the face at many different sites. The work of adhesion is the work to part them, or twice the metal's surface energy if that is less. The contact angle follows from it by the Young–Dupré equation.", "method": "r²SCAN+rVV10 with PAW at 450 eV, in the DFT code. The learned potential PET-MAD searched for the face's reconstruction and the film's placing, and DFT relaxed the lowest that it found, with the ceramic's lower half held and the film's outer layers rigid. There is no dipole correction. Each material's crystal and surface energy, and an insulator's band edges, were calculated once beforehand, and aren't among this design's timed runs.", "check_against_measurements": {"summary": "This method failed its check. On 45 pairs that would react, changes in the work of adhesion were 1.3 J/m² from those of liquid drops, mostly read at second hand, where 0.45 was allowed and predicting none gives 0.94. Under half of the large changes had the right sign. The drops' works were divided by 0.78, for temperature. A real drop lies on the products of its reaction, while this film lies on the unreacted crystal. The angle was not scored, and the height and any barrier are unchecked.", "properties": {}}, "warnings": ["This face's ending names its highest atoms, or an ionic crystal's highest cation, which needn't make up its whole outer plane."], "work_of_adhesion_J_per_m2": 5.34, "work_to_part_J_per_m2": 6.26, "work_to_part_before_sides_relax_J_per_m2": 6.75, "work_to_part_by_PET_MAD_J_per_m2": 5.52, "given_back_as_sides_relax_J_per_m2": {"film": 0.3, "ceramic": 0.2}, "contact_angle_degrees": 0, "metal_surface_energy_J_per_m2": 2.67, "ceramic_surface_energy_mean_of_both_faces_J_per_m2": 3.58, "first_layer_above_highest_ceramic_atom_angstrom": 2.15, "first_layer_to_nearest_ceramic_atom": {"Rh–W": {"least_angstrom": 2.4, "mean_angstrom": 2.54, "film_atoms": 15, "film_atoms_near_the_least": 15, "near_means_within_angstrom": 0.35}, "Rh–B": {"least_angstrom": 3.19, "mean_angstrom": 3.71, "film_atoms": 15, "film_atoms_near_the_least": 2, "near_means_within_angstrom": 0.35}}, "in_the_top_angstrom_of_a_cell_of_the_bare_face": "4 W and 1 B", "area_angstrom2": 92.4, "film_principal_strains": [0.0152, -0.0231], "angle_as_laid_between_film_shortest_in_plane_bond_and_face_shortest_repeat_degrees": 15.9, "k_mesh": [4, 2, 1], "crystals": ["W₂B is indexed in I4/mcm, with a = 5.551 Å, c = 4.748 Å, as DFT relaxed it. It started from the Crystallography Open Database's entry 1511333, which PET-MAD relaxed first."], "structure_relaxed_by_PET_MAD": {"cell_angstrom": [[5.551, 5.551, 0.0], [-5.551, 11.102, 0.0], [0.0, 0.0, 27.715]], "elements": ["W", "W", "W", "W", "W", "W", "W", "W", "W", "W", "W", "W", "B", "B", "B", "B", "B", "B", "W", "W", "W", "W", "W", "W", "W", "W", "W", "W", "W", "W", "B", "B", "B", "B", "B", "B", "W", "W", "W", "W", "W", "W", "W", "W", "W", "W", "W", "W", "B", "B", "B", "B", "B", "B", "W", "W", "W", "W", "W", "W", "W", "W", "W", "W", "W", "W", "B", "B", "B", "B", "B", "B", "Rh", "Rh", "Rh", "Rh", "Rh", "Rh", "Rh", "Rh", "Rh", "Rh", "Rh", "Rh", "Rh", "Rh", "Rh", "Rh", "Rh", "Rh", "Rh", "Rh", "Rh", "Rh", "Rh", "Rh", "Rh", "Rh", "Rh", "Rh", "Rh", "Rh", "Rh", "Rh", "Rh", "Rh", "Rh", "Rh", "Rh", "Rh", "Rh", "Rh", "Rh", "Rh", "Rh", "Rh", "Rh", "Rh", "Rh", "Rh", "Rh", "Rh", "Rh", "Rh", "Rh", "Rh", "Rh", "Rh", "Rh", "Rh", "Rh", "Rh"], "positions_angstrom": [[-0.997, 9.241, 13.364], [-0.997, 14.835, 13.385], [-0.903, 3.842, 13.381], [0.974, 12.872, 13.396], [0.91, 1.779, 13.362], [1.062, 7.422, 13.352], [-3.848, 10.038, 13.387], [1.855, 4.592, 13.39], [1.818, 10.188, 13.405], [-1.748, 6.554, 13.346], [-1.921, 11.963, 13.354], [3.781, 6.575, 13.323], [-2.804, 8.31, 12.147], [-2.798, 13.848, 12.24], [2.829, 8.381, 12.193], [-0.015, 16.621, 12.136], [0.052, 5.599, 12.191], [-0.028, 11.08, 12.249], [1.82, 12.03, 10.993], [-3.721, 12.034, 10.984], [1.864, 6.506, 10.982], [-1.841, 10.156, 10.989], [3.703, 4.594, 10.993], [-1.818, 4.64, 10.992], [-0.923, 7.394, 10.969], [-0.954, 12.924, 11.024], [4.617, 7.406, 10.965], [-4.628, 9.247, 10.967], [0.948, 3.724, 11.003], [0.95, 9.278, 11.006], [-0.008, -0.003, 9.819], [0.014, 5.551, 9.796], [-0.005, 11.1, 9.79], [-2.776, 8.316, 9.822], [2.775, 2.767, 9.794], [2.776, 8.34, 9.799], [-0.943, 9.269, 8.586], [-0.943, 14.82, 8.586], [-0.943, 3.718, 8.586], [0.943, 12.934, 8.586], [0.943, 1.833, 8.586], [0.943, 7.384, 8.586], [-3.718, 10.159, 8.586], [1.833, 4.608, 8.586], [1.833, 10.159, 8.586], [-1.833, 6.494, 8.586], [-1.833, 12.044, 8.586], [3.718, 6.494, 8.586], [-2.776, 8.326, 7.439], [2.775, 2.775, 7.439], [2.775, 8.326, 7.439], [0.0, 0.0, 7.448], [0.0, 5.551, 7.448], [0.0, 11.102, 7.448], [1.818, 12.063, 6.24], [-3.732, 12.063, 6.24], [1.818, 6.512, 6.24], [-1.818, 10.14, 6.24], [3.733, 4.589, 6.24], [-1.818, 4.589, 6.24], [-0.961, 7.369, 6.24], [-0.961, 12.92, 6.24], [4.59, 7.369, 6.24], [-4.589, 9.283, 6.24], [0.961, 3.732, 6.24], [0.961, 9.283, 6.24], [-5.551, 11.101, 5.51], [0.0, 5.55, 5.51], [0.0, 11.101, 5.51], [-2.775, 8.326, 5.5], [-2.775, 13.877, 5.5], [2.776, 8.326, 5.5], [2.405, 23.07, 15.47], [-1.151, 19.206, 15.55], [1.768, 25.57, 15.6], [0.631, 21.194, 15.612], [-1.908, 21.831, 15.511], [-4.399, 22.722, 15.632], [-0.17, 23.828, 15.544], [-2.636, 24.704, 15.327], [-5.101, 25.429, 15.589], [-0.708, 26.528, 15.702], [-3.184, 27.306, 15.721], [-0.218, 16.782, 15.283], [-1.338, 29.177, 15.621], [1.596, 18.711, 15.698], [3.317, 20.621, 15.613], [3.699, 22.068, 17.814], [0.003, 18.343, 17.842], [-2.606, 19.068, 17.838], [1.826, 20.229, 17.887], [-0.783, 20.924, 17.879], [-3.329, 21.66, 17.872], [1.053, 22.781, 17.832], [-1.531, 23.52, 17.846], [-4.06, 24.282, 17.847], [0.348, 25.361, 17.864], [-2.218, 26.116, 17.856], [-4.8, 26.887, 17.844], [-0.35, 28.005, 17.886], [-2.936, 28.745, 17.91], [-1.099, 30.612, 17.882], [-0.764, 15.408, 20.028], [1.086, 17.258, 20.028], [-1.504, 17.998, 20.028], [2.937, 19.108, 20.028], [0.346, 19.848, 20.028], [-2.244, 20.588, 20.028], [2.197, 21.698, 20.028], [-0.394, 22.438, 20.028], [-2.984, 23.179, 20.028], [1.456, 24.289, 20.028], [-1.134, 25.029, 20.028], [-3.724, 25.769, 20.028], [0.716, 26.879, 20.028], [-1.874, 27.619, 20.028], [-0.024, 29.47, 20.028], [2.567, 23.179, 22.215], [-1.134, 19.478, 22.215], [1.826, 25.769, 22.215], [0.716, 21.328, 22.215], [-1.874, 22.068, 22.215], [-4.464, 22.809, 22.215], [-0.024, 23.919, 22.215], [-2.614, 24.659, 22.215], [-5.204, 25.399, 22.215], [-0.764, 26.509, 22.215], [-3.354, 27.249, 22.215], [-0.394, 16.888, 22.215], [-1.504, 29.1, 22.215], [1.456, 18.738, 22.215], [3.307, 20.588, 22.215]]}, "structure_relaxed_by_DFT": {"cell_angstrom": [[5.551, 5.551, 0.0], [-5.551, 11.102, 0.0], [0.0, 0.0, 27.715]], "elements": ["W", "W", "W", "W", "W", "W", "W", "W", "W", "W", "W", "W", "B", "B", "B", "B", "B", "B", "W", "W", "W", "W", "W", "W", "W", "W", "W", "W", "W", "W", "B", "B", "B", "B", "B", "B", "W", "W", "W", "W", "W", "W", "W", "W", "W", "W", "W", "W", "B", "B", "B", "B", "B", "B", "W", "W", "W", "W", "W", "W", "W", "W", "W", "W", "W", "W", "B", "B", "B", "B", "B", "B", "Rh", "Rh", "Rh", "Rh", "Rh", "Rh", "Rh", "Rh", "Rh", "Rh", "Rh", "Rh", "Rh", "Rh", "Rh", "Rh", "Rh", "Rh", "Rh", "Rh", "Rh", "Rh", "Rh", "Rh", "Rh", "Rh", "Rh", "Rh", "Rh", "Rh", "Rh", "Rh", "Rh", "Rh", "Rh", "Rh", "Rh", "Rh", "Rh", "Rh", "Rh", "Rh", "Rh", "Rh", "Rh", "Rh", "Rh", "Rh", "Rh", "Rh", "Rh", "Rh", "Rh", "Rh", "Rh", "Rh", "Rh", "Rh", "Rh", "Rh"], "positions_angstrom": [[-0.994, 9.211, 13.334], [-0.989, 14.858, 13.366], [-0.889, 3.853, 13.361], [0.975, 12.888, 13.374], [0.887, 1.793, 13.328], [1.065, 7.439, 13.338], [-3.828, 10.048, 13.357], [1.856, 4.607, 13.376], [1.826, 10.194, 13.394], [-1.746, 6.571, 13.3], [-1.916, 11.977, 13.345], [3.799, 6.59, 13.286], [-2.807, 8.322, 12.127], [-2.796, 13.857, 12.236], [2.826, 8.39, 12.171], [-0.001, 16.626, 12.121], [0.053, 5.601, 12.17], [-0.03, 11.082, 12.245], [1.809, 12.041, 10.966], [-3.728, 12.039, 10.95], [1.854, 6.516, 10.952], [-1.841, 10.149, 10.951], [3.715, 4.587, 10.961], [-1.811, 4.631, 10.956], [-0.929, 7.389, 10.931], [-0.964, 12.912, 10.99], [4.615, 7.401, 10.931], [-4.619, 9.259, 10.929], [0.968, 3.735, 10.972], [0.958, 9.301, 10.976], [-0.01, 0.001, 9.801], [0.018, 5.552, 9.795], [-0.007, 11.104, 9.787], [-2.776, 8.316, 9.802], [2.776, 2.769, 9.789], [2.775, 8.347, 9.797], [-0.943, 9.269, 8.586], [-0.943, 14.82, 8.586], [-0.943, 3.718, 8.586], [0.943, 12.934, 8.586], [0.943, 1.833, 8.586], [0.943, 7.384, 8.586], [-3.718, 10.159, 8.586], [1.833, 4.608, 8.586], [1.833, 10.159, 8.586], [-1.833, 6.494, 8.586], [-1.833, 12.044, 8.586], [3.718, 6.494, 8.586], [-2.776, 8.326, 7.439], [2.775, 2.775, 7.439], [2.775, 8.326, 7.439], [0.0, 0.0, 7.448], [0.0, 5.551, 7.448], [0.0, 11.102, 7.448], [1.818, 12.063, 6.24], [-3.732, 12.063, 6.24], [1.818, 6.512, 6.24], [-1.818, 10.14, 6.24], [3.733, 4.589, 6.24], [-1.818, 4.589, 6.24], [-0.961, 7.369, 6.24], [-0.961, 12.92, 6.24], [4.59, 7.369, 6.24], [-4.589, 9.283, 6.24], [0.961, 3.732, 6.24], [0.961, 9.283, 6.24], [-5.551, 11.101, 5.51], [0.0, 5.55, 5.51], [0.0, 11.101, 5.51], [-2.775, 8.326, 5.5], [-2.775, 13.877, 5.5], [2.776, 8.326, 5.5], [2.443, 23.079, 15.41], [-1.122, 19.241, 15.529], [1.798, 25.594, 15.604], [0.653, 21.219, 15.62], [-1.906, 21.885, 15.449], [-4.423, 22.736, 15.623], [-0.152, 23.869, 15.523], [-2.644, 24.682, 15.317], [-5.136, 25.41, 15.546], [-0.726, 26.521, 15.664], [-3.24, 27.279, 15.692], [-0.285, 16.786, 15.299], [-1.377, 29.14, 15.623], [1.563, 18.697, 15.665], [3.302, 20.588, 15.604], [3.706, 22.038, 17.79], [0.008, 18.324, 17.806], [-2.604, 19.046, 17.808], [1.812, 20.207, 17.843], [-0.792, 20.902, 17.824], [-3.335, 21.638, 17.822], [1.054, 22.764, 17.787], [-1.532, 23.499, 17.8], [-4.064, 24.257, 17.809], [0.341, 25.351, 17.818], [-2.217, 26.1, 17.822], [-4.788, 26.86, 17.816], [-0.354, 27.982, 17.844], [-2.936, 28.726, 17.856], [-1.1, 30.59, 17.847], [-0.767, 15.392, 19.987], [1.083, 17.242, 19.987], [-1.507, 17.982, 19.987], [2.934, 19.093, 19.987], [0.343, 19.833, 19.987], [-2.247, 20.573, 19.987], [2.194, 21.683, 19.987], [-0.397, 22.423, 19.987], [-2.987, 23.163, 19.987], [1.454, 24.273, 19.987], [-1.137, 25.014, 19.987], [-3.727, 25.754, 19.987], [0.713, 26.864, 19.987], [-1.877, 27.604, 19.987], [-0.027, 29.454, 19.987], [2.564, 23.163, 22.174], [-1.137, 19.463, 22.174], [1.824, 25.754, 22.174], [0.713, 21.313, 22.174], [-1.877, 22.053, 22.174], [-4.467, 22.793, 22.174], [-0.027, 23.903, 22.174], [-2.617, 24.644, 22.174], [-5.208, 25.384, 22.174], [-0.767, 26.494, 22.174], [-3.357, 27.234, 22.174], [-0.397, 16.872, 22.174], [-1.507, 29.084, 22.174], [1.454, 18.723, 22.174], [3.304, 20.573, 22.174]]}, "work_of_adhesion_is_capped": "The calculated work to part is larger than the metal's own work of cohesion, so the work of adhesion is the latter. The work to part is the interface's, and a margin of under about 0.1 J/m² doesn't settle which would break first.", "notes_on_the_results": {"warnings": ["By PET-MAD's energies of known phases, these two would react, by 0.23 eV an atom. This is their contact before any new phase has grown."]}, "run_times": ["search of a film's placings with PET-MAD (132 atoms): 115 s on 16 vCPUs (AMD EPYC).", "r²SCAN+rVV10 relaxation of a slab, 5 runs (60 to 132 atoms): 55 to 1,253 s each on 16 vCPUs (Intel Xeon)."]}